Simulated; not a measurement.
{"formula": "CdS", "space_group": "P6_3mc", "property": "point defect", "of": {"defect": "P on S's site"}, "method": {"name": "HSE06 supercell at one k-point, with the atoms relaxed from where r²SCAN+rVV10 left them after a search in PBEsol, and corrected for its size, with r²SCAN+rVV10's changes of energy in a larger supercell of 96 atoms", "program": "VASP 6.6.1, with our DFT code for the band gap and the permittivities, and pydefect 0.10.1 for the correction", "known_error": "Only two deep acceptors' levels were checked, which were 0.06 and 0.13 eV deeper than measured; those tests had no larger supercell and no relaxation in the hybrid."}, "notes": ["Charges from +3 to −1 were calculated, in a supercell of 48 atoms whose images lie 10.7 Å apart. There, at one mean-value k-point, away from Γ, VASP relaxed 26 defect structures with PBEsol, and then, with r²SCAN+rVV10, the best at each charge that the defect held. A relaxation stops, often at its first step in the second functional, once it is predicted to gain under 4 meV more in the first or 8 meV in the second, and that gain is counted. One that runs out of steps may have up to 50 meV left. The size correction (after Kumagai and Oba) uses a static permittivity of 8.5 to 9.1 by axis.", "The remaining notes are on the crystal's structure and ground state.", "The gap in r²SCAN+rVV10 is typically 20 to 30% too narrow, by our tests."], "caution": "Some of these results are doubtful; see the notes after them.", "structure": {"cell": {"a": 4.145, "c": 6.733}, "sites": [["Cd", "2b", "1/3", "2/3", 0], ["S", "2b", "1/3", "2/3", 0.377]], "relaxed_in": "r²SCAN+rVV10", "starting_structure": "a measured one from the Crystallography Open Database"}, "values": {"host_band_gap_eV": 2.23, "stable_charges": [3, 1, 0, -1], "transition_levels": [{"charges": "+3/+1", "above_valence_band_eV": 0.5, "below_conduction_band_eV": 1.73}, {"charges": "+1/0", "above_valence_band_eV": 0.63, "below_conduction_band_eV": 1.6}, {"charges": "0/-1", "above_valence_band_eV": 0.83, "below_conduction_band_eV": 1.4}], "capture_of_a_carrier": {"charge_before": 0, "captures": "electron", "zero_phonon_line_eV": 1.4, "relaxation_energy_eV": 0.42, "mean_phonon_energy_meV": 26, "huang_rhys_factor": 16.3, "classical_barrier_to_nonradiative_capture_eV": 0.57, "emission_peak_if_radiative_eV": 0.98, "emission_width_at_300_K_eV": 0.36}}, "measured": ["Measured on CdS (P63mc): defect level above the valence band 120 meV (for P, acceptor, shallower of two levels).", "Measured on CdS (P63mc): defect level above the valence band 120 meV (for P, acceptor, shallower of two listed levels).", "Measured on CdS (P63mc): defect level above the valence band 600 meV, or 0.6 eV (for P, acceptor, deeper of two listed levels).", "Measured on CdS (P63mc): defect level above the valence band 600 meV (for P, acceptor).", "Measured on CdS (P63mc): defect level above the valence band 0.78 eV (for P, deep acceptor, substitutional)."], "ground_state": {"method": "r²SCAN+rVV10", "program": "our DFT code", "energy_above_hull_meV_per_atom": 0, "magnetic_order": "none"}, "notes_on_the_results": {"notes": ["VASP then relaxed the perfect cell and six of the defect's structures in HSE06, on the same lattice but without dispersion forces. The perfect cell's atoms hardly moved. The valence-band top is the perfect cell's highest level, moved by r²SCAN's step from its k-point to the true top, and the gap of 2.2 eV is HSE06's by our DFT code.", "With r²SCAN+rVV10, VASP also relaxed the states that are stable or nearly so in a larger supercell, of 96 atoms whose images lie 13.5 Å apart, and corrected them likewise. That changed their energies by +0.12 eV at +3, +0.04 eV at +2, +0.09 eV at +1, +0.02 eV at 0 and −0.01 eV at −1. HSE06 wasn't run in that cell, and its energies at those charges are given the same changes.", "As the Fermi level rises through the gap, the defect's charge goes from +3 to +1, then 0, then −1. (+3/+1) lies 0.50 eV above the valence-band top and 1.73 eV below the conduction-band bottom. It takes more than one electron at once (negative U), and there the charge +2 lies 0.14 eV higher. (+1/0) lies 0.63 eV above the valence-band top and 1.60 eV below the conduction-band bottom. (0/−1) lies 0.83 eV above the valence-band top and 1.40 eV below the conduction-band bottom.", "Counting from the valence-band top, the study from r²SCAN+rVV10's energies, in the same gap, has (+3/0) at 0.34 eV; (0/−1) at 0.86 eV.", "At a charge of −1, it has 4 Cd at 2.46 Å, where S had 4 Cd at 2.53 Å. At a charge of 0, with one unpaired electron and 51% of the atoms' spin on one P, it has 4 Cd at 2.51 to 2.67 Å, where S had 4 Cd at 2.53 Å. At a charge of +1, it has 1 S at 2.19 Å and 3 Cd at 2.48 to 2.53 Å, where S had 4 Cd at 2.53 Å, and lies 0.9 Å off the site, and one S atom has moved 1.1 Å towards the defect's site. At a charge of +3, it has 2 S at 2.16 Å and 1 Cd at 2.48 Å, where S had 4 Cd at 2.53 Å, and lies 2.2 Å off the site, and one Cd atom has moved 1.0 Å away from the defect's site.", "The defect's own relaxation in HSE06 gained 0.01 eV at +3, 0.01 eV at +2, 0.01 eV at +1, 0.02 eV at 0 and 0.00 eV at −1.", "At a charge of 0 the defect can capture an electron from the conduction-band bottom, which frees 1.40 eV. The atoms then move, by 3.1 amu^½ Å in mass-weighted distance, and give 0.42 eV to phonons, so the emission peaks at 0.98 eV. Of that relaxation, 0.13 eV is the correction for the cell's size, mostly for the ions' polarisation beyond it. The motion and its forces are only those within the cell. By the forces that set off that motion, the phonons' mean energy is 26 meV, and so the Huang–Rhys factor is 16. That makes the band 0.25 eV wide at half its height in the cold, and 0.36 eV at 300 K. The two states' parabolas cross 0.57 eV up, which is the classical barrier to capture without light. Any error in HSE06's gap passes into these energies. Stiff modes rule the phonons' mean energy, so the Huang–Rhys factor is a lower bound. In our one test, HSE06 put the emission of C in GaN 0.6 eV too low.", "At a charge of +3 it has moved so far that it is really an interstitial beside a vacancy. Only the nearest neighbours are listed, so longer bonds may be left out.", "The charge 0 is stable by only 0.10 eV, which is within this method's error, so it may not be stable at all."]}, "run_times": {"this_property": ["Our DFT code, r²SCAN single point, 2 runs (4 atoms): 6 s (144 k-points) and 8 s (486 k-points) on 4 vCPUs (AMD EPYC).", "Our DFT code, r²SCAN single point with band energies, 3 runs (4 atoms): from 5 s (144 k-points, bands at 3 k-points) to 6 s (245 k-points, bands at 4 k-points) on 4 vCPUs (AMD EPYC), summing to 17 s.", "Our DFT code, HSE06 single point (4 atoms, 144 k-points): 10 s on 16 vCPUs (AMD EPYC).", "Our DFT code, r²SCAN DFPT Γ-point phonons, permittivity and Born charges with their ground state (4 atoms, 196 k-points, 600-point k-mesh for the density and further k-points of its own for the field's response): 61 s on 4 vCPUs (AMD EPYC).", "pydefect, finite-size charge corrections, 42 runs: 2 to 5 s each on 4 vCPUs, summing to 96 s.", "Its runs, timed or not, include those on the perfect crystal, and the semilocal search for the defect's structures."]}}